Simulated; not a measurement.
{"formula": "La3ScO6", "space_group": "Cmc2_1", "property": "phonon spectrum", "method": {"name": "harmonic phonons by finite displacements in r²SCAN", "program": "The DFT code for the forces and phonopy 4.13 for the interpolation, with our own scripts for the force constants and sums", "known_error": "In our tests of r²SCAN on insulators without moments, the highest optical frequency at Γ, without any longitudinal shift, was typically 1.3% from the measured one (91 crystals) and the entropy at 298 K 1.2% (62), with nine in ten within about 6 and 4%, but one soft polar mode was 30% too low."}, "notes": ["The force constants are from frozen waves at 6 distinct wavevectors, on a superlattice that is at least 11 Å across.", "The LO–TO splitting is from Born charges and ε∞ found by perturbation theory with r²SCAN.", "The optical frequencies at Γ are without the shift of the longitudinal modes.", "The sums over the modes are given whether or not the crystal survives to each temperature, and leave out anharmonicity and thermal expansion.", "An instability between the calculated wavevectors could be missed, as could a weak one to a uniform strain.", "The Debye temperature is that of a Debye spectrum with the same mean frequency, and can lie far from the usual one, which rests on the sound waves.", "The dispersion's lines are in the reciprocal axes of the conventional cell, and run from Γ up to the wave that doubles the primitive cell. A point with * is interpolated, which is least sure for the lowest branches, and can make a real mode imaginary. At ζ = 0 the longitudinal modes have their shift for that direction.", "Wavevectors q are in the reciprocal axes of the conventional cell. After ≡ comes the shortest equivalent one.", "The remaining notes are on the crystal's structure and ground state.", "The gap in r²SCAN is typically 20 to 30% too narrow, by our tests."], "structure": {"cell": {"a": 9.439, "b": 11.848, "c": 5.83}, "sites": [["La", "4a", 0, 0.1046, 0], ["La", "8b", 0.1948, 0.393, 0.0387], ["Sc", "4a", 0, 0.3117, 0.5695], ["O", "4a", 0, 0.284, 0.2276], ["O", "4a", 0, 0.4599, 0.7304], ["O", "8b", 0.1539, 0.239, 0.7431], ["O", "8b", 0.1598, 0.0124, 0.2714]], "relaxed_in": "r²SCAN", "starting_structure": "a calculated one from the Alexandria database"}, "values": {"has_imaginary_modes": false, "highest_frequency_cm-1": 653, "optical_frequencies_at_gamma_cm-1": [66, 93, 96, 106, 107, 109, 112, 121, 121, 130, 139, 156, 159, 160, 166, 171, 174, 188, 191, 191, 214, 215, 238, 239, 244, 255, 263, 265, 275, 280, 280, 295, 296, 297, 298, 301, 303, 324, 333, 339, 339, 348, 371, 389, 463, 465, 466, 474, 494, 508, 521, 531, 548, 555, 581, 604, 639], "highest_longitudinal_frequency_at_gamma_cm-1": 647, "frequencies_at_zone_boundary_cm-1": {"q = (1, 0, 0) ≡ (0, 1, 0)": [51, 62, 68, 85, 89, 95, 97, 108, 109, 117, 119, 121, 137, 145, 148, 161, 165, 170, 176, 177, 183, 188, 190, 197, 202, 220, 234, 240, 255, 259, 262, 279, 284, 285, 304, 306, 310, 315, 315, 324, 334, 338, 345, 350, 367, 381, 412, 428, 447, 482, 489, 499, 510, 533, 534, 573, 576, 595, 620, 653], "q = (1/2, 1/2, 0)": [56, 57, 63, 66, 84, 100, 106, 113, 119, 119, 124, 125, 128, 128, 139, 152, 165, 178, 179, 180, 180, 191, 204, 215, 220, 231, 234, 250, 254, 264, 272, 273, 275, 283, 286, 291, 302, 304, 315, 321, 335, 343, 348, 355, 368, 377, 422, 430, 452, 485, 489, 492, 526, 526, 529, 555, 590, 597, 631, 635], "q = (0, 0, 1/2)": [64, 64, 69, 69, 80, 80, 99, 99, 112, 112, 120, 120, 141, 141, 159, 159, 178, 178, 182, 182, 192, 192, 196, 196, 234, 234, 241, 241, 242, 242, 266, 266, 281, 281, 306, 306, 307, 307, 323, 323, 347, 347, 356, 356, 362, 362, 442, 442, 447, 447, 472, 472, 530, 530, 553, 553, 601, 601, 630, 630], "q = (1, 0, 1/2)": [64, 64, 88, 88, 95, 95, 110, 110, 110, 110, 130, 130, 152, 152, 154, 154, 166, 166, 168, 168, 190, 190, 200, 200, 224, 224, 233, 233, 251, 251, 276, 276, 298, 298, 299, 299, 314, 314, 329, 329, 343, 343, 357, 357, 366, 366, 415, 415, 446, 446, 467, 467, 541, 541, 559, 559, 589, 589, 634, 634], "q = (1/2, 1/2, 1/2)": [69, 69, 84, 84, 97, 97, 104, 104, 112, 112, 121, 121, 139, 139, 161, 161, 172, 172, 177, 177, 190, 190, 208, 208, 227, 227, 238, 238, 250, 250, 269, 269, 288, 288, 295, 295, 312, 312, 326, 326, 343, 343, 356, 356, 367, 367, 417, 417, 457, 457, 482, 482, 527, 527, 550, 550, 598, 598, 632, 632]}, "dispersion_cm-1": {"(ζ, 0, 0)": {"ζ = 0": [0, 0, 0, 66, 94, 96, 106, 107, 109, 112, 121, 121, 130, 139, 156, 160, 166, 171, 174, 177, 191, 191, 197, 214, 220, 238, 239, 244, 255, 265, 275, 280, 280, 291, 295, 296, 297, 298, 303, 324, 330, 339, 339, 348, 371, 389, 417, 463, 465, 468, 474, 494, 508, 521, 548, 555, 581, 604, 626, 639], "ζ = 1/2*": [42, 45, 74, 87, 89, 90, 95, 103, 111, 122, 123, 123, 133, 139, 153, 153, 161, 163, 179, 181, 187, 191, 203, 210, 217, 226, 240, 246, 255, 264, 273, 275, 278, 280, 294, 297, 303, 305, 309, 320, 339, 341, 346, 356, 362, 390, 415, 437, 444, 484, 487, 493, 520, 523, 532, 565, 580, 600, 631, 638], "ζ = 1": [51, 62, 68, 85, 89, 95, 97, 108, 109, 117, 119, 121, 137, 145, 148, 161, 165, 170, 176, 177, 183, 188, 190, 197, 202, 220, 234, 240, 255, 259, 262, 279, 284, 285, 304, 306, 310, 315, 315, 324, 334, 338, 345, 350, 367, 381, 412, 428, 447, 482, 489, 499, 510, 533, 534, 573, 576, 595, 620, 653]}, "(0, ζ, 0)": {"ζ = 0": [0, 0, 0, 66, 93, 96, 106, 108, 109, 112, 121, 121, 130, 139, 156, 159, 160, 166, 171, 177, 188, 191, 214, 215, 220, 238, 239, 245, 255, 263, 265, 280, 280, 287, 296, 297, 298, 299, 301, 324, 333, 339, 339, 348, 371, 381, 414, 463, 466, 474, 475, 496, 508, 531, 548, 555, 581, 604, 612, 647], "ζ = 1/2*": [34, 36, 65, 75, 91, 98, 103, 107, 109, 110, 118, 123, 128, 134, 155, 159, 167, 169, 170, 181, 183, 196, 197, 209, 211, 228, 238, 243, 257, 261, 265, 274, 277, 291, 295, 302, 305, 308, 315, 316, 327, 335, 349, 363, 366, 371, 420, 433, 459, 478, 487, 498, 516, 532, 534, 562, 589, 594, 617, 650], "ζ = 1": [51, 62, 68, 85, 89, 95, 97, 108, 109, 117, 119, 121, 137, 145, 148, 161, 165, 170, 176, 177, 183, 188, 190, 197, 202, 220, 234, 240, 255, 259, 262, 279, 284, 285, 304, 306, 310, 315, 315, 324, 334, 338, 345, 350, 367, 381, 412, 428, 447, 482, 489, 499, 510, 533, 534, 573, 576, 595, 620, 653]}, "(0, 0, ζ)": {"ζ = 0": [0, 0, 0, 66, 93, 98, 106, 107, 109, 113, 121, 122, 130, 139, 156, 159, 166, 168, 174, 175, 188, 191, 191, 215, 220, 239, 240, 244, 263, 265, 268, 275, 280, 285, 295, 296, 297, 301, 303, 324, 328, 333, 339, 348, 362, 389, 422, 463, 465, 466, 480, 494, 521, 531, 547, 548, 581, 597, 639, 645], "ζ = 1/4*": [36, 37, 68, 88, 89, 93, 93, 100, 109, 112, 114, 125, 125, 138, 146, 163, 165, 173, 183, 188, 193, 194, 202, 205, 208, 236, 237, 242, 255, 264, 268, 280, 283, 283, 288, 295, 303, 306, 319, 321, 336, 340, 349, 356, 357, 372, 428, 456, 457, 458, 475, 483, 523, 537, 541, 572, 573, 602, 635, 639], "ζ = 1/2": [64, 64, 69, 69, 80, 80, 99, 99, 112, 112, 120, 120, 141, 141, 159, 159, 178, 178, 182, 182, 192, 192, 196, 196, 234, 234, 241, 241, 242, 242, 266, 266, 281, 281, 306, 306, 307, 307, 323, 323, 347, 347, 356, 356, 362, 362, 442, 442, 447, 447, 472, 472, 530, 530, 553, 553, 601, 601, 630, 630]}}, "density_of_states": {"bin_width_cm-1": 40, "percent_of_modes": [0, 5, 12, 8, 12, 8, 9, 11, 9, 3, 3, 4, 3, 5, 4, 3, 0]}, "mean_frequency_cm-1": 284, "mean_frequency_by_element_cm-1": {"La": 138, "Sc": 316, "O": 352}, "debye_temperature_of_the_mean_frequency_K": 546, "widest_gap_cm-1": 22, "branch_groups": [{"branches": 46, "range_cm-1": [0, 390], "kinetic_energy_percent": {"O": 53, "La": 39}}, {"branches": 12, "range_cm-1": [412, 604], "kinetic_energy_percent": {"O": 84, "Sc": 15}}, {"branches": 2, "range_cm-1": [612, 653], "kinetic_energy_percent": {"O": 85, "Sc": 13}}], "zero_point_energy_meV_per_atom": 52.9, "vibrational_free_energy_meV_per_atom": {"50 K": 53, "100 K": 51, "200 K": 39, "298 K": 18, "600 K": -83, "1000 K": -275}, "vibrational_entropy_J_per_K_mol_atoms": {"50 K": 1.8, "100 K": 6.5, "200 K": 16.1, "298 K": 23.8, "600 K": 39.6, "1000 K": 51.9}, "isochoric_heat_capacity_J_per_K_mol_atoms": {"50 K": 3.9, "100 K": 10.1, "200 K": 17.6, "298 K": 20.8, "600 K": 23.7, "1000 K": 24.5}, "isochoric_specific_heat_at_298_K_J_per_g_K": 0.373, "mean_on_site_force_constant_N_per_m": {"La": 196, "Sc": 346, "O": 135}, "rms_displacement_along_one_axis_at_298_K_Å": {"La": 0.073, "Sc": 0.077, "O": 0.092}, "rms_displacement_along_one_axis_at_0_K_Å": {"La": 0.033, "Sc": 0.042, "O": 0.061}, "rms_displacement_by_axis_at_298_K_Å": {"La": {"a": 0.073, "b": 0.075, "c": 0.071}, "Sc": {"a": 0.085, "b": 0.081, "c": 0.064}, "O": {"a": 0.097, "b": 0.092, "c": 0.088}}}, "ground_state": {"method": "r²SCAN", "program": "dft", "energy_above_hull_meV_per_atom": 62, "magnetic_order": "none"}, "notes_on_the_results": {"notes": ["The zone's boundary is listed only where a wave doubles the cell. The softest mode there has 77% of its kinetic energy on La and 15% on O. O moves furthest.", "The remaining notes are on the crystal's structure and ground state.", "Another structure of this formula, one from the Materials Project in space group R-3, lies 18 meV per atom below the crystal."]}, "run_times": {"this_property": ["r²SCAN single point, 35 runs (20 atoms, 32 k-points): 26 to 44 s each on 4 vCPUs (AMD EPYC), summing to 22 min.", "r²SCAN single point, 111 runs (40 atoms, 16 k-points): 18 to 75 s each on 16 vCPUs (AMD EPYC), summing to 49 min.", "r²SCAN DFPT permittivity and Born charges with their ground state (20 atoms, 32 k-points, further k-points of its own for the field's response): 15 s on 16 vCPUs (AMD EPYC).", "phonopy, phonon spectrum and thermal properties from given force constants (20 atoms): 5 s on 4 vCPUs (AMD EPYC).", "phonopy, phonon density of states from given force constants (20 atoms): 3 s on 4 vCPUs (AMD EPYC).", "phonopy, phonon dispersion from given force constants (20 atoms): 2 s on 4 vCPUs (AMD EPYC).", "Together these used 15 vCPU-hours."]}}